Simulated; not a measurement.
{"formula": "AlN", "space_group": "P6_3mc", "property": "a dopant's or impurity's charge states, levels and formation energy", "of": {"defect": "Mo on Al's site"}, "series": ["Guests on Al's site in AlN (P6_3mc)", "Mo on Al's site in different crystals"], "results": {"r²SCAN": {"method": {"name": "r²SCAN supercell at one k-point, searched from several starting structures in PBEsol, corrected for its size, and set against HSE06's band edges, with the energies of the states that are stable or nearly so from a larger supercell of 156 atoms", "program": "VASP 6.6.1 for the supercells and the alignment of the band edges, and our DFT code for the host's permittivities, gap in HSE06 and competing phases, with our own scripts for the search, the relaxations and the size correction", "known_error": "As it's run here, against 33 measured levels of 4d and 5d metals on a site (21 in Si or Ge), this method was 0.18 eV off on average, or 14% of the gap (35% at worst), and mostly too high, where guessing mid-gap is 26% off. Any that it didn't find in the gap (5) count as at its edge. That passed our mark. The tests of the method as it's run here weren't blind: the calculation, and our rules for which values count, were refined after results on those cases had been seen, though nothing was fitted to them. Formation energies were checked only for 8 interstitial 3d metals in Si, and were 0.43 eV (16%) from measured ones on average, and mostly too low.", "formation_energies": "They are VASP's, all lowered by 0.06 eV, which is our DFT code's difference from it on single points at a charge of +1, each with its own elements. That is because VASP's PAW files here are lighter."}, "values": {"host_band_gap_in_HSE06_eV": 5.6, "stable_charges": [3, 2, 1, 0, -1, -2], "transition_levels": [{"charges": "+3/+2", "above_valence_band_eV": 1.24, "below_conduction_band_eV": 4.36}, {"charges": "+2/+1", "above_valence_band_eV": 1.8, "below_conduction_band_eV": 3.8}, {"charges": "+1/0", "above_valence_band_eV": 3.94, "below_conduction_band_eV": 1.66}, {"charges": "0/-1", "above_valence_band_eV": 4.43, "below_conduction_band_eV": 1.17}, {"charges": "-1/-2", "above_valence_band_eV": 5.16, "below_conduction_band_eV": 0.44}], "formation_energy_with_fermi_level_at_valence_band_top_eV": {"+3": -3.36, "+2": -2.12, "+1": -0.32, "0": 3.62, "-1": 8.05, "-2": 13.21, "-3": 19.69}, "formation_energy_with_fermi_level_in_mid_gap_eV": 2.48, "growth_for_these_energies": {"favours_the_defect": "most", "chemical_potentials_from_elements_at_0_K_eV": {"Mo": 0.0, "Al": -2.15}, "in_equilibrium_with": ["elemental Mo", "solid Mo₅N₆ (structure from our own calculations)"]}, "unpaired_electrons": {"+3": 0, "+2": 1, "+1": 2, "0": null, "-1": 4, "-2": 5}, "capture_of_a_carrier": {"charge_before": 2, "captures": "electron", "zero_phonon_line_eV": 3.8, "relaxation_energy_eV": 0.76, "mean_phonon_energy_meV": 96, "huang_rhys_factor": 7.9, "classical_barrier_to_nonradiative_capture_eV": 3.02, "emission_peak_if_radiative_eV": 3.04, "emission_width_at_300_K_eV": 0.65}}, "bader_charges": {"method": "Bader's partition of r²SCAN's density in our DFT code, on VASP's structures and spins, in units of e. They are usually much smaller than formal charges.", "by_the_cell's_charge": {"+3": {"guest": 2.35, "atom_that_it_replaces": 2.5, "nearest_neighbours": [{"element": "N", "count": 4, "mean_charge": -1.91, "in_the_perfect_crystal": -2.5}]}, "+2": {"guest": 2.12, "atom_that_it_replaces": 2.5, "nearest_neighbours": [{"element": "N", "count": 4, "mean_charge": -2.04, "in_the_perfect_crystal": -2.5}]}, "+1": {"guest": 1.84, "atom_that_it_replaces": 2.5, "nearest_neighbours": [{"element": "N", "count": 4, "mean_charge": -2.16, "in_the_perfect_crystal": -2.5}]}, "0": {"guest": 1.53, "atom_that_it_replaces": 2.5, "nearest_neighbours": [{"element": "N", "count": 4, "mean_charge": -2.26, "in_the_perfect_crystal": -2.5}]}, "−1": {"guest": 1.12, "atom_that_it_replaces": 2.5, "nearest_neighbours": [{"element": "N", "count": 4, "mean_charge": -2.34, "in_the_perfect_crystal": -2.5}]}, "−2": {"guest": 0.67, "atom_that_it_replaces": 2.5, "nearest_neighbours": [{"element": "N", "count": 4, "mean_charge": -2.4, "in_the_perfect_crystal": -2.5}]}}}, "second_code": {"method": "Our DFT code repeated the stable states in r²SCAN as single points on VASP's structures and spins, with its own PAW files and its own energies of the elements. It then searched each for a lower electronic state, with the spin free and the atoms held. The structures, the band edges, any change in a larger supercell and any hydrogen-like estimate are taken from the first calculation, so those aren't checked.", "levels_above_valence_band": {"(+3/+2)": {"VASP_eV": 1.24, "dft_eV": 1.24, "difference_as_percent_of_the_gap": 0.0}, "(+2/+1)": {"VASP_eV": 1.8, "dft_eV": 1.8, "difference_as_percent_of_the_gap": 0.1}, "(+1/0)": {"VASP_eV": 3.94, "dft_eV": 3.93, "difference_as_percent_of_the_gap": -0.2}, "(0/−1)": {"VASP_eV": 4.43, "dft_eV": 4.42, "difference_as_percent_of_the_gap": -0.2}, "(−1/−2)": {"VASP_eV": 5.16, "dft_eV": 5.16, "difference_as_percent_of_the_gap": 0.1}}, "formation_energy_from_the_elements_in_mid_gap": {"VASP_eV": 4.69, "dft_eV": 4.63, "difference_as_percent": -1.3}, "search_by_charge": {"+3": "It found no state more than 0.05 eV lower.", "+2": "It found no state more than 0.05 eV lower.", "+1": "It found no state more than 0.05 eV lower.", "0": "It found no state more than 0.05 eV lower.", "−1": "It found no state more than 0.05 eV lower.", "−2": "It found no state more than 0.05 eV lower."}}, "g0w0": {"method": "Our DFT code ran G₀W₀ from r²SCAN, without spin–orbit coupling, on the host's own cell, with a k-mesh of 5×5×3, and on the defect's closed shells, with the supercell's 64 sites and one k-point. A closed shell's quasiparticle gives the level with the atoms held, and our own code corrects that for the cell's size, taking its charge as a point. VASP's energy of the relaxation that follows is added where an electron leaves, and subtracted where one arrives. A level that takes several electrons at once is the mean of its steps. These levels weren't converged in the cell's size or checked against measurements, and a d or f level can depend strongly on the functional from which G₀W₀ starts.", "host's_gap_eV": 6.4, "levels": {"(+3/+2)": {"r²SCAN's_level_as_percent_of_HSE06's_gap": 22, "G₀W₀'s_level_above_its_valence_band_eV": 1.36, "as_percent_of_its_gap": 21, "steps": [{"from_charge": 3, "to_charge": 2, "G₀W₀'s_level_with_the_atoms_held_eV": 1.98, "r²SCAN's_relaxation_energy_eV": 0.75, "change_in_a_larger_supercell_eV": 0.13}]}}}}, "HSE06": {"method": {"name": "HSE06 supercell at one k-point, with the atoms relaxed from where r²SCAN left them after a search in PBEsol, and corrected for its size, with r²SCAN's changes of energy in a larger supercell of 156 atoms", "program": "Our DFT code, after the semilocal runs in VASP 6.6.1, with our own scripts for the search, the relaxations and the size correction", "known_error": "As it's run here, against 33 measured levels of 4d and 5d metals on a site (21 in Si or Ge), this method was 0.12 eV off on average, or 10% of the gap (32% at worst), and mostly too high, where guessing mid-gap is 26% off. Any that it didn't find in the gap (6) count as at its edge. That passed our mark. The tests of the method as it's run here weren't blind: the calculation, and our rules for which values count, were refined after results on those cases had been seen, though nothing was fitted to them."}, "values": {"host_band_gap_eV": 5.6, "stable_charges": [3, 2, 1, 0, -1, -2], "transition_levels": [{"charges": "+3/+2", "above_valence_band_eV": 1.03, "below_conduction_band_eV": 4.56}, {"charges": "+2/+1", "above_valence_band_eV": 1.62, "below_conduction_band_eV": 3.98}, {"charges": "+1/0", "above_valence_band_eV": 3.76, "below_conduction_band_eV": 1.84}, {"charges": "0/-1", "above_valence_band_eV": 4.3, "below_conduction_band_eV": 1.3}, {"charges": "-1/-2", "above_valence_band_eV": 5.06, "below_conduction_band_eV": 0.53}], "capture_of_a_carrier": {"charge_before": 0, "captures": "hole", "zero_phonon_line_eV": 3.76, "relaxation_energy_eV": 0.75, "mean_phonon_energy_meV": 88, "huang_rhys_factor": 8.5, "classical_barrier_to_nonradiative_capture_eV": 3.01, "emission_peak_if_radiative_eV": 3.01, "emission_width_at_300_K_eV": 0.63}}}, "DD-RSH-CAM": {"method": {"name": "DD-RSH-CAM supercell at one k-point, with the atoms relaxed from where r²SCAN left them after a search in PBEsol, and corrected for its size, with r²SCAN's changes of energy in a larger supercell of 156 atoms", "program": "Our DFT code, after the semilocal runs in VASP 6.6.1, with our own scripts for the search, the relaxations and the size correction", "known_error": "As it's run here, against 31 measured levels of 4d and 5d metals on a site (21 in Si or Ge), this method was 0.17 eV off on average, or 13% of the gap (32% at worst), and mostly too high, where guessing mid-gap is 25% off. Any that it didn't find in the gap (6) count as at its edge. That passed our mark. It gave no value for 2 more. The tests of the method as it's run here weren't blind: the calculation, and our rules for which values count, were refined after results on those cases had been seen, though nothing was fitted to them."}, "values": {"host_band_gap_eV": 6.4, "stable_charges": [3, 2, 1, 0, -1, -2], "transition_levels": [{"charges": "+3/+2", "above_valence_band_eV": 1.45, "below_conduction_band_eV": 4.95}, {"charges": "+2/+1", "above_valence_band_eV": 2.01, "below_conduction_band_eV": 4.39}, {"charges": "+1/0", "above_valence_band_eV": 4.28, "below_conduction_band_eV": 2.12}, {"charges": "0/-1", "above_valence_band_eV": 4.86, "below_conduction_band_eV": 1.53}, {"charges": "-1/-2", "above_valence_band_eV": 5.69, "below_conduction_band_eV": 0.71}], "capture_of_a_carrier": {"charge_before": 0, "captures": "hole", "zero_phonon_line_eV": 4.28, "relaxation_energy_eV": 0.81, "mean_phonon_energy_meV": 89, "huang_rhys_factor": 9.0, "classical_barrier_to_nonradiative_capture_eV": 3.75, "emission_peak_if_radiative_eV": 3.48, "emission_width_at_300_K_eV": 0.65}}}}, "agreement": "The functionals r²SCAN, HSE06 and DD-RSH-CAM agree that this defect can turn positive (a donor level) or negative (an acceptor level), and that it is stable at a charge of +3, +2, +1, 0, −1 and −2. A level counts here however deep it is, and needn't dope the crystal. Of the levels that can be compared, (+3/+2) differs most: r²SCAN, HSE06 and DD-RSH-CAM put it 22%, 18% and 23% of the way up their gaps, and differ by 5% of the gap. These results aren't independent: the hybrids start from r²SCAN's structures and spins, or from each other's, and try no other charge, and r²SCAN takes HSE06's band edges.", "formation_energy_from_the_elements_in_mid_gap": {"about": "The guest comes from its element at 0 K, and any atom that it replaces returns to its own, so no compound limits their chemical potentials. The Fermi level is in the middle of HSE06's gap, and each method has its own lowest charge there. The elements have r²SCAN's structures and magnetic orders in each method, but for weak moments and moves worth under 0.05 eV, and any change that r²SCAN found in a larger supercell is added in each. Unless it's noted otherwise, the r²SCAN and rev-vdW-DF2 values are VASP's, shifted by our DFT code's difference from it on single points in r²SCAN. The HSE06 value comes from the same code and supercells as its levels, with no dispersion forces. The rev-vdW-DF2 value comes from single points in VASP on r²SCAN's structures and spins, at each charge within 0.5 eV of the lowest in r²SCAN. HSE06's and rev-vdW-DF2's formation energies haven't been checked against measurements. HSE06's value rests on elemental Mo, and a hybrid is poorly suited to a metal with partly filled d bands.", "r²SCAN": {"program": "VASP, shifted towards our DFT code", "charge": 1, "energy_eV": 4.63}, "HSE06": {"program": "our DFT code", "charge": 1, "energy_eV": 4.56, "by_charge_with_fermi_level_at_valence_band_top_eV": {"+3": -0.89, "+2": 0.14, "+1": 1.76, "0": 5.52, "−1": 9.81, "−2": 14.88}}, "rev-vdW-DF2": {"program": "VASP, shifted towards our DFT code", "charge": 1, "energy_eV": 4.94}, "agreement": {"on_the_sign": "they agree", "spread_eV": 0.38, "spread_as_percent_of_the_mean_size": 8}}, "explaining_quantities": {"about": "These are for the first supercell, and the charges that came out stable, except those whose energy is only an estimate. Each functional relaxes from the last one's structure, and stops once it's predicted to gain under 8 meV more (16 in r²SCAN, after its first step), so distances may be a few hundredths of an Å off its own minimum, or still the last one's. One k-point can split bonds that should be equal, by as much as 6% for a soft centre in a narrow gap, and so a splitting of that size doesn't show a real distortion. A guest's move off its site may be false too. Orbitals are Kohn–Sham ones at the supercell's one k-point, which misses the band edges, and count from that functional's own valence-band top with no correction for the cell's charge, so they aren't transition levels. The nearest atoms needn't all be bonded.", "host_band_edges_on_r²SCAN's_structure_with_the_mean_potentials_aligned": {"r²SCAN": {"valence_band_top_eV": 0.0, "conduction_band_bottom_eV": 4.91}, "HSE06": {"valence_band_top_eV": -0.65, "conduction_band_bottom_eV": 4.95}}, "host_static_permittivity_in_r²SCAN_principal_values": [7.8, 7.8, 9.2], "r²SCAN": {"moments_and_shares": "within VASP's atomic spheres", "nearest_atoms_of_the_replaced_atom_Å": {"N": [1.89, 1.89, 1.89, 1.9]}, "by_charge": {"+3": {"no_atom_moved_in_this_functional": true, "nearest_atoms_Å": {"N": [1.86, 1.86, 1.86, 1.87]}, "guest_off_its_site_Å": 0.05, "largest_move_of_a_host_atom_Å": 0.1, "the_cell's_moment_μB": 0, "highest_filled_orbital": {"eV": -0.37, "percent_on_the_guest": 1}, "lowest_empty_orbital": {"eV": 1.83, "percent_on_the_guest": 72}}, "+2": {"no_atom_moved_in_this_functional": true, "nearest_atoms_Å": {"N": [1.9, 1.91, 1.93, 1.95]}, "guest_off_its_site_Å": 0.1, "largest_move_of_a_host_atom_Å": 0.09, "the_cell's_moment_μB": 1, "moment_on_the_guest_μB": 0.79, "highest_filled_orbital": {"eV": 1.51, "percent_on_the_guest": 72}, "lowest_empty_orbital": {"eV": 1.98, "percent_on_the_guest": 74}}, "+1": {"nearest_atoms_Å": {"N": [1.98, 1.98, 1.98, 2.08]}, "guest_off_its_site_Å": 0.16, "largest_move_of_a_host_atom_Å": 0.14, "the_cell's_moment_μB": 2, "moment_on_the_guest_μB": 1.6, "highest_filled_orbital": {"eV": 1.67, "percent_on_the_guest": 75}, "lowest_empty_orbital": {"eV": 3.72, "percent_on_the_guest": 70}}, "0": {"is_settled": false, "nearest_atoms_Å": {"N": [2.05, 2.08, 2.08, 2.13]}, "guest_off_its_site_Å": 0.16, "largest_move_of_a_host_atom_Å": 0.27, "the_cell's_moment_μB": 3, "moment_on_the_guest_μB": 2.24, "highest_filled_orbital": {"eV": 3.2, "percent_on_the_guest": 71}, "lowest_empty_orbital": {"eV": 3.82, "percent_on_the_guest": 71}}, "-1": {"nearest_atoms_Å": {"N": [2.08, 2.12, 2.19, 2.2]}, "guest_off_its_site_Å": 0.15, "largest_move_of_a_host_atom_Å": 0.35, "the_cell's_moment_μB": 4, "moment_on_the_guest_μB": 2.76, "highest_filled_orbital": {"eV": 3.19, "percent_on_the_guest": 68}, "lowest_empty_orbital": {"eV": 4.26, "percent_on_the_guest": 73}}, "-2": {"nearest_atoms_Å": {"N": [2.15, 2.24, 2.24, 2.24]}, "guest_off_its_site_Å": 0.24, "largest_move_of_a_host_atom_Å": 0.49, "the_cell's_moment_μB": 5, "moment_on_the_guest_μB": 3.25, "highest_filled_orbital": {"eV": 3.3, "percent_on_the_guest": 69}, "lowest_empty_orbital": {"eV": 5.11, "percent_on_the_guest": 81}}}}, "HSE06": {"moments_and_shares": "Hirshfeld's and Voronoi's, in our DFT code", "nearest_atoms_of_the_replaced_atom_Å": {"N": [1.89, 1.89, 1.89, 1.9]}, "by_charge": {"+3": {"nearest_atoms_Å": {"N": [1.84, 1.84, 1.84, 1.85]}, "guest_off_its_site_Å": 0.03, "largest_move_of_a_host_atom_Å": 0.11, "the_cell's_moment_μB": 0, "highest_filled_orbital": {"eV": -0.39, "percent_on_the_guest": 0}, "lowest_empty_orbital": {"eV": 2.89, "percent_on_the_guest": 53}}, "+2": {"nearest_atoms_Å": {"N": [1.88, 1.89, 1.92, 1.94]}, "guest_off_its_site_Å": 0.09, "largest_move_of_a_host_atom_Å": 0.09, "the_cell's_moment_μB": 1, "moment_on_the_guest_μB": 0.73, "highest_filled_orbital": {"eV": 1.33, "percent_on_the_guest": 52}, "lowest_empty_orbital": {"eV": 3.05, "percent_on_the_guest": 56}}, "+1": {"nearest_atoms_Å": {"N": [1.96, 1.96, 1.96, 2.06]}, "guest_off_its_site_Å": 0.16, "largest_move_of_a_host_atom_Å": 0.12, "the_cell's_moment_μB": 2, "moment_on_the_guest_μB": 1.51, "highest_filled_orbital": {"eV": 1.55, "percent_on_the_guest": 56}, "lowest_empty_orbital": {"eV": 4.69, "percent_on_the_guest": 44}}, "0": {"nearest_atoms_Å": {"N": [2.04, 2.06, 2.06, 2.1]}, "guest_off_its_site_Å": 0.15, "largest_move_of_a_host_atom_Å": 0.24, "the_cell's_moment_μB": 3, "moment_on_the_guest_μB": 2.16, "highest_filled_orbital": {"eV": 3.27, "percent_on_the_guest": 48}, "lowest_empty_orbital": {"eV": 4.77, "percent_on_the_guest": 46}}, "-1": {"nearest_atoms_Å": {"N": [2.09, 2.11, 2.16, 2.17]}, "guest_off_its_site_Å": 0.11, "largest_move_of_a_host_atom_Å": 0.31, "the_cell's_moment_μB": 4, "moment_on_the_guest_μB": 2.74, "highest_filled_orbital": {"eV": 3.43, "percent_on_the_guest": 48}, "lowest_empty_orbital": {"eV": 5.29, "percent_on_the_guest": 46}}, "-2": {"nearest_atoms_Å": {"N": [2.16, 2.22, 2.22, 2.22]}, "guest_off_its_site_Å": 0.19, "largest_move_of_a_host_atom_Å": 0.45, "the_cell's_moment_μB": 5, "moment_on_the_guest_μB": 3.28, "highest_filled_orbital": {"eV": 3.58, "percent_on_the_guest": 50}, "lowest_empty_orbital": {"eV": 6.2, "percent_on_the_guest": 42}}}}, "DD-RSH-CAM": {"moments_and_shares": "Hirshfeld's and Voronoi's, in our DFT code", "nearest_atoms_of_the_replaced_atom_Å": {"N": [1.89, 1.89, 1.89, 1.9]}, "by_charge": {"+3": {"nearest_atoms_Å": {"N": [1.84, 1.85, 1.85, 1.85]}, "guest_off_its_site_Å": 0.03, "largest_move_of_a_host_atom_Å": 0.11, "the_cell's_moment_μB": 0, "highest_filled_orbital": {"eV": -0.41, "percent_on_the_guest": 0}, "lowest_empty_orbital": {"eV": 3.93, "percent_on_the_guest": 53}}, "+2": {"nearest_atoms_Å": {"N": [1.88, 1.89, 1.92, 1.94]}, "guest_off_its_site_Å": 0.09, "largest_move_of_a_host_atom_Å": 0.09, "the_cell's_moment_μB": 1, "moment_on_the_guest_μB": 0.76, "highest_filled_orbital": {"eV": 1.06, "percent_on_the_guest": 49}, "lowest_empty_orbital": {"eV": 4.09, "percent_on_the_guest": 56}}, "+1": {"nearest_atoms_Å": {"N": [1.96, 1.96, 1.96, 2.05]}, "guest_off_its_site_Å": 0.14, "largest_move_of_a_host_atom_Å": 0.11, "the_cell's_moment_μB": 2, "moment_on_the_guest_μB": 1.55, "highest_filled_orbital": {"eV": 1.27, "percent_on_the_guest": 53}, "lowest_empty_orbital": {"eV": 5.74, "percent_on_the_guest": 43}}, "0": {"nearest_atoms_Å": {"N": [2.05, 2.06, 2.06, 2.1]}, "guest_off_its_site_Å": 0.14, "largest_move_of_a_host_atom_Å": 0.24, "the_cell's_moment_μB": 3, "moment_on_the_guest_μB": 2.23, "highest_filled_orbital": {"eV": 3.22, "percent_on_the_guest": 48}, "lowest_empty_orbital": {"eV": 5.83, "percent_on_the_guest": 46}}, "-1": {"nearest_atoms_Å": {"N": [2.11, 2.12, 2.17, 2.18]}, "guest_off_its_site_Å": 0.09, "largest_move_of_a_host_atom_Å": 0.31, "the_cell's_moment_μB": 4, "moment_on_the_guest_μB": 2.85, "highest_filled_orbital": {"eV": 3.47, "percent_on_the_guest": 48}, "lowest_empty_orbital": {"eV": 6.38, "percent_on_the_guest": 45}}, "-2": {"nearest_atoms_Å": {"N": [2.18, 2.23, 2.23, 2.23]}, "guest_off_its_site_Å": 0.17, "largest_move_of_a_host_atom_Å": 0.46, "the_cell's_moment_μB": 5, "moment_on_the_guest_μB": 3.41, "highest_filled_orbital": {"eV": 3.68, "percent_on_the_guest": 51}, "lowest_empty_orbital": {"eV": 7.28, "percent_on_the_guest": 6}}}}}, "structure": {"host": {"relaxed_in": "r²SCAN", "relaxed_by": "our DFT code", "cell": {"a": 3.107, "c": 4.979}, "sites": [["Al", "2b", "1/3", "2/3", 0], ["N", "2b", "1/3", "2/3", 0.3816]], "starting_structure": "a measured one from the Crystallography Open Database"}, "defect_in_r²SCAN": {"supercell_vectors_Å": [[7.768, 2.691, -4.979], [-1.554, 8.072, -4.979], [7.768, 2.691, 4.979]], "the_16_nearest_atoms_from_the_guest_by_charge_Å": {"+3": [["N", -1.54, -0.89, -0.54], ["N", 1.54, -0.89, -0.54], ["N", 0.01, 1.78, -0.53], ["N", 0.0, 0.0, 1.87], ["N", 0.0, 0.0, -2.99], ["Al", 1.57, -0.91, -2.54], ["Al", -1.58, -0.91, -2.54], ["Al", 0.0, 1.82, -2.54], ["Al", -3.18, 0.04, 0.07], ["Al", -1.63, -0.93, 2.58], ["Al", -1.62, 2.74, 0.07], ["Al", -1.56, -2.78, 0.07], ["Al", 1.63, -0.94, 2.58], ["Al", 0.0, 1.88, 2.58], ["Al", 1.56, -2.78, 0.07], ["Al", 1.63, 2.75, 0.07]], "+2": [["N", -1.57, -0.96, -0.49], ["N", 0.06, 1.84, -0.5], ["N", 1.62, -0.92, -0.52], ["N", 0.02, 0.0, 1.95], ["N", 0.02, -0.01, -2.93], ["Al", -1.56, -0.92, -2.46], ["Al", 0.03, 1.82, -2.47], ["Al", 1.61, -0.92, -2.47], ["Al", -1.57, 2.73, 0.11], ["Al", -3.15, 0.01, 0.11], ["Al", -1.54, -2.79, 0.12], ["Al", -1.57, -0.92, 2.61], ["Al", 0.02, 1.83, 2.61], ["Al", 1.6, -2.75, 0.11], ["Al", 1.65, 2.73, 0.12], ["Al", 1.61, -0.93, 2.6]], "+1": [["N", -1.67, -0.96, -0.46], ["N", 0.0, 1.93, -0.46], ["N", 1.67, -0.96, -0.46], ["N", 0.0, 0.0, 2.08], ["N", 0.0, 0.0, -2.82], ["Al", -1.6, -0.92, -2.38], ["Al", 0.0, 1.85, -2.38], ["Al", 1.6, -0.92, -2.38], ["Al", -1.58, -2.75, 0.18], ["Al", 1.59, 2.74, 0.18], ["Al", -3.17, 0.01, 0.18], ["Al", -1.59, 2.74, 0.18], ["Al", 3.17, 0.01, 0.18], ["Al", 1.58, -2.75, 0.18], ["Al", -1.57, -0.9, 2.66], ["Al", 1.57, -0.91, 2.66]], "0, not settled": [["N", 1.73, -1.0, -0.49], ["N", -0.09, 2.02, -0.49], ["N", -1.8, -0.93, -0.49], ["N", -0.04, 0.02, 2.12], ["N", -0.05, 0.03, -2.83], ["Al", 1.56, -0.9, -2.38], ["Al", -1.66, -0.88, -2.36], ["Al", -0.07, 1.88, -2.36], ["Al", 3.12, 0.03, 0.17], ["Al", 1.54, -2.72, 0.17], ["Al", 1.5, 2.75, 0.16], ["Al", -1.63, -2.68, 0.16], ["Al", 1.52, -0.88, 2.66], ["Al", -1.65, 2.76, 0.16], ["Al", -3.21, 0.05, 0.16], ["Al", -0.06, 1.83, 2.65]], "-1": [["N", 1.71, -0.97, -0.68], ["N", -0.13, 0.08, 2.12], ["N", -1.9, -0.89, -0.64], ["N", -0.17, 2.1, -0.64], ["N", -0.12, 0.08, -2.98], ["Al", 1.42, -2.63, 0.04], ["Al", 3.0, 0.1, 0.04], ["Al", 1.44, -0.82, 2.55], ["Al", 1.49, -0.85, -2.52], ["Al", -1.66, -2.59, 0.03], ["Al", 1.42, 2.75, 0.03], ["Al", -1.73, -0.82, -2.48], ["Al", -0.14, 1.92, -2.47], ["Al", -1.69, -0.82, 2.54], ["Al", -0.13, 1.89, 2.54], ["Al", -3.29, 0.09, 0.03]], "-2": [["N", 0.0, 0.0, 2.15], ["N", 1.74, -1.01, -0.99], ["N", -1.75, -1.0, -0.98], ["N", -0.01, 2.02, -0.98], ["Al", -1.58, -0.91, 2.3], ["Al", 0.0, 1.83, 2.3], ["Al", 1.58, -0.91, 2.3], ["Al", -1.53, -2.65, -0.23], ["Al", 1.53, 2.66, -0.23], ["Al", 1.53, -2.66, -0.23], ["Al", 3.07, 0.01, -0.23], ["Al", -1.55, 2.67, -0.24], ["Al", -3.09, 0.01, -0.24], ["Al", -1.57, -0.89, -2.79], ["Al", 1.56, -0.9, -2.8], ["Al", -0.01, 1.81, -2.79]]}}}, "notes": {"on all the methods": ["Charges from +3 to −3 were calculated, in a supercell of 64 atoms whose images lie 9.6 Å apart. There, at one mean-value k-point, away from Γ, VASP relaxed 65 defect structures with PBEsol, and then, with r²SCAN, the best at each charge that the defect held. A relaxation stops, often at its first step in the second functional, once it is predicted to gain under 4 meV more in the first or 8 meV in the second (16 after its first step), and that gain is counted. One that runs out of steps may have up to 50 meV left. The size correction (after Kumagai and Oba) uses a static permittivity of 7.8 to 9.2 by axis. Of the structures in PBEsol, 24 began from random distortions, at charges of +3, +2, +1, 0, −1 and −2. Where PBEsol left other forms near the best there, the lowest few were relaxed in r²SCAN too. Last, six in PBEsol began from the best structure of a nearby charge. That stage found no clearly lower state that is counted.", "Only the nearest neighbours are listed, so longer bonds may be left out.", "Every value leaves out spin–orbit coupling, which in r²SCAN hardly changes the host's gap.", "The host was relaxed with its symmetry kept. On a coarser k-mesh that both codes took, VASP's gap with the supercell's PAW files differs from our DFT code's in HSE06 by −0.013 eV (−0.2%), and in DD-RSH-CAM by −0.056 eV (−0.9%). The conduction-band bottom is set by our DFT code's gap, so depths below it from VASP's cells would change by as much against VASP's own.", "DD-RSH-CAM's share of exact exchange comes from the electronic permittivity in r²SCAN, and wasn't made self-consistent. Fitted to the screening in the random-phase approximation on r²SCAN's bands, its inverse range is 1.43 Å⁻¹.", "The search can still miss a lower structure. In 91 settled defects of a random sample, twelve further random starting structures at each charge that they held lowered the least energy at some Fermi level by over 0.1 eV in 11, in r²SCAN's first supercell. The median of those falls was 0.4 eV (17% of the gap), and the largest 1.9 eV. Counting unstable charges too, 27 of 424 states fell by over 0.1 eV. This record's values include no such further random structures.", "To scale any error here, 0.1 eV is 1.8% of this crystal's gap in HSE06. The tests and other runs of ours that the methods' notes cite mostly used earlier builds of the programs."], "on r²SCAN": ["Aligned by the mean electrostatic potential, HSE06's valence-band top lies 0.65 eV below r²SCAN's, and its conduction-band bottom 0.04 eV above r²SCAN's, whose gap is 4.91 eV with the supercell's settings. Unless it is said below, a deep level stays put while those edges move, so its depth changes by that edge's shift.", "With r²SCAN, VASP also relaxed the states that are stable or nearly so in a larger supercell, of 156 atoms whose images lie 12.3 Å apart, and corrected them likewise. That changed their energies by −0.20 eV at +3, −0.07 eV at +2, −0.01 eV at +1, −0.01 eV at 0, 0.00 eV at −1 and −0.03 eV at −2. The results include those changes, while the structures and the relaxation that follows a capture are the first cell's. Any other charge takes the change of the nearest one that was repeated. Counting from the valence-band top, the first cell alone gave (+3/+2) at 1.11 eV; (+2/+1) at 1.74 eV; (+1/0) at 3.93 eV; (0/−1) at 4.43 eV; (−1/−2) at 5.18 eV. A still larger cell might move (+3/+2) by up to as much again, either way.", "At a charge of +3, it has 4 N at 1.86 Å, where Al had 4 N at 1.89 Å. At a charge of +2, with one unpaired electron and 88% of the atoms' spin on one Mo, it has 4 N at 1.90 to 1.95 Å, where Al had 4 N at 1.89 Å. At a charge of +1, with two unpaired electrons and 90% of the atoms' spin on one Mo, it has 4 N at 1.98 to 2.08 Å, where Al had 4 N at 1.89 Å. At a charge of 0, with three unpaired electrons and 90% of the atoms' spin on one Mo, it has 4 N at 2.05 to 2.13 Å, where Al had 4 N at 1.89 Å. At a charge of −1, with four unpaired electrons and 88% of the atoms' spin on one Mo, it has 4 N at 2.08 to 2.20 Å, where Al had 4 N at 1.89 Å.", "At a charge of +2 the defect can capture an electron from the conduction-band bottom, which frees 3.80 eV. The atoms then move, by 1.1 amu^½ Å in mass-weighted distance, and give 0.76 eV to phonons, so the emission peaks at 3.04 eV. Of that relaxation, 0.27 eV is the correction for the cell's size, mostly for the ions' polarisation beyond it. The motion and its forces are only those within the cell. By the forces that set off that motion, the phonons' mean energy is 96 meV, and so the Huang–Rhys factor is 7.9. That makes the band 0.64 eV wide at half its height in the cold, and 0.65 eV at 300 K. The two states' parabolas cross 3.0 eV up, which is the classical barrier to capture without light. Any error in HSE06's gap passes into these energies. Stiff modes rule the phonons' mean energy, so the Huang–Rhys factor is a lower bound. This isn't the light of a transition within Mo's own d or f shells, which wasn't calculated. In our tests of an earlier version of this method in GaN, emission peaks were 0.15 to 0.9 eV too low, or 4 to 26% of its gap.", "Where Mo has a partly filled d or f shell, its levels are less sure, since r²SCAN misplaces such a shell. The spin isn't settled, since in the first supercell, with one unpaired electron the charge of 0 lies only about 0.01 eV higher than with three.", "N₂ is taken as no richer than at 1000 K and 1 bar, and all else is at 0 K. With the Fermi level less than 1.12 eV above the valence-band top its energy is below zero, so it would form until it had pushed the Fermi level back.", "The size correction reaches 2.9 eV in the first supercell, so the energy at a charge of +3 and −3 is less sure. Its structure at a charge of −2 isn't described here, and may differ by bonds that are broken or made. HSE06 often makes so wide a gap too narrow, by a few tenths of an eV or, in the widest, by over 2 eV, so levels may lie further from one edge or both than is given, and one just inside the true gap may be missed. The edges' error also passes into the formation energies of charged states, and of those with a shallow or localised carrier.", "The chemical potentials rest on energies at 0 K in r²SCAN, by our DFT code, of the elements, the host and any competing phases, each relaxed within its symmetry and searched for lower magnetic states in small cells. Those phases were picked from lists of known and predicted crystals by earlier calculations and learned potentials' estimates, so one may have been missed. Unmeasured cells that seem to be only the host with a little of the guest weren't counted.", "The potentials depend on a compound of which our lists have no measured structure. If it isn't really so stable, the defect would usually cost less."], "on HSE06": ["Our DFT code then relaxed the perfect cell and nine of the defect's structures in HSE06, on the same lattice. The perfect cell's atoms hardly moved. The valence-band top and the gap of 5.60 eV are HSE06's by our DFT code for the crystal's own cell, whose atoms were relaxed likewise, but on a k-mesh and with its symmetry kept. That hardly changed the gap.", "At each structure's end our DFT code searched for a lower electronic state, with the net spin free. The atoms were held in that search, so it can miss a state that is lower only once they have moved. For the states that count it found none more than 0.03 eV lower.", "With r²SCAN, VASP also relaxed the states that are stable or nearly so in a larger supercell, of 156 atoms whose images lie 12.3 Å apart, and corrected them likewise. That changed their energies by −0.20 eV at +3, −0.07 eV at +2, −0.01 eV at +1, −0.01 eV at 0, 0.00 eV at −1 and −0.03 eV at −2. HSE06 wasn't run in that cell, and its energies at those charges are given the same changes. A still larger cell might move a level by up to as much again, either way. Any other charge takes the change of the nearest one that was repeated.", "As the Fermi level rises through the gap, the defect's charge goes from +3 to +2, then +1, then 0, then −1, then −2. (+3/+2) lies 1.03 eV above the valence-band top and 4.56 eV below the conduction-band bottom. (+2/+1) lies 1.62 eV above the valence-band top and 3.98 eV below the conduction-band bottom. (+1/0) lies 3.76 eV above the valence-band top and 1.84 eV below the conduction-band bottom. (0/−1) lies 4.30 eV above the valence-band top and 1.30 eV below the conduction-band bottom. (−1/−2) lies 5.06 eV above the valence-band top and 0.53 eV below the conduction-band bottom.", "Counting from the valence-band top, the study from r²SCAN's energies, in the same gap, has (+3/+2) at 1.24 eV; (+2/+1) at 1.80 eV; (+1/0) at 3.94 eV; (0/−1) at 4.43 eV; (−1/−2) at 5.16 eV.", "At a charge of +3, it has 4 N at 1.85 Å, where Al had 4 N at 1.89 Å. At a charge of +2, with one unpaired electron and 73% of the atoms' spin on one Mo, it has 4 N at 1.88 to 1.94 Å, where Al had 4 N at 1.89 Å. At a charge of +1, with two unpaired electrons and 75% of the atoms' spin on one Mo, it has 4 N at 1.96 to 2.06 Å, where Al had 4 N at 1.89 Å. At a charge of 0, with three unpaired electrons and 72% of the atoms' spin on one Mo, it has 4 N at 2.04 to 2.10 Å, where Al had 4 N at 1.89 Å. At a charge of −1, with four unpaired electrons and 69% of the atoms' spin on one Mo, it has 4 N at 2.09 to 2.17 Å, where Al had 4 N at 1.89 Å.", "The defect's own relaxation in HSE06 gained 0.01 eV at +3, 0.01 eV at +2, 0.02 eV at +1, 0.02 eV at 0, 0.03 eV at −1, 0.03 eV at −2 and 0.02 eV at −3.", "At a charge of 0 the defect can capture a hole from the valence-band top, which frees 3.76 eV. The atoms then move, by 1.0 amu^½ Å in mass-weighted distance, and give 0.75 eV to phonons, so the emission peaks at 3.01 eV. Of that relaxation, 0.25 eV is the correction for the cell's size, mostly for the ions' polarisation beyond it. The motion and its forces are only those within the cell. By the forces that set off that motion, the phonons' mean energy is 88 meV, and so the Huang–Rhys factor is 8.5. That makes the band 0.61 eV wide at half its height in the cold, and 0.63 eV at 300 K. The two states' parabolas cross 3.0 eV up, which is the classical barrier to capture without light. Any error in HSE06's gap passes into these energies. Stiff modes rule the phonons' mean energy, so the Huang–Rhys factor is a lower bound. This isn't the light of a transition within Mo's own d or f shells, which wasn't calculated. This hybrid's light, as it's calculated here, wasn't checked against measurement.", "Where Mo has a partly filled d or f shell, its levels are less sure, since its starting structures and spins come from semilocal functionals, and a hybrid too can misplace such a shell.", "HSE06 often makes so wide a gap too narrow, by a few tenths of an eV or, in the widest, by over 2 eV, so levels may lie further from one edge or both than is given, and one just inside the true gap may be missed."], "on DD-RSH-CAM": ["Our DFT code then relaxed the perfect cell and ten of the defect's structures in DD-RSH-CAM, on the same lattice. The perfect cell's atoms hardly moved. The valence-band top and the gap of 6.40 eV are DD-RSH-CAM's by our DFT code for the crystal's own cell, whose atoms were relaxed likewise, but on a k-mesh and with its symmetry kept. That hardly changed the gap. DD-RSH-CAM's share of exact exchange falls from 100% at short range to 24% at long range, which is the inverse of the crystal's electronic permittivity, and is half way between at 0.3 Å.", "At each structure's end our DFT code searched for a lower electronic state, with the net spin free. The atoms were held in that search, so it can miss a state that is lower only once they have moved. For the states that count it found none more than 0.03 eV lower.", "With r²SCAN, VASP also relaxed the states that are stable or nearly so in a larger supercell, of 156 atoms whose images lie 12.3 Å apart, and corrected them likewise. That changed their energies by −0.20 eV at +3, −0.07 eV at +2, −0.01 eV at +1, −0.01 eV at 0, 0.00 eV at −1 and −0.03 eV at −2. DD-RSH-CAM wasn't run in that cell, and its energies at those charges are given the same changes. A still larger cell might move a level by up to as much again, either way. Any other charge takes the change of the nearest one that was repeated.", "As the Fermi level rises through the gap, the defect's charge goes from +3 to +2, then +1, then 0, then −1, then −2. (+3/+2) lies 1.45 eV above the valence-band top and 4.95 eV below the conduction-band bottom. (+2/+1) lies 2.01 eV above the valence-band top and 4.39 eV below the conduction-band bottom. (+1/0) lies 4.28 eV above the valence-band top and 2.12 eV below the conduction-band bottom. (0/−1) lies 4.86 eV above the valence-band top and 1.53 eV below the conduction-band bottom. (−1/−2) lies 5.69 eV above the valence-band top and 0.71 eV below the conduction-band bottom.", "Counting from the valence-band top, the study from r²SCAN's energies, in HSE06's gap of 5.6 eV, has (+3/+2) at 1.24 eV; (+2/+1) at 1.80 eV; (+1/0) at 3.94 eV; (0/−1) at 4.43 eV; (−1/−2) at 5.16 eV. That puts (+3/+2) 4.36 eV, (+2/+1) 3.80 eV, (+1/0) 1.66 eV, (0/−1) 1.16 eV and (−1/−2) 0.44 eV below HSE06's conduction-band bottom.", "At a charge of +3, it has 4 N at 1.85 Å, where Al had 4 N at 1.89 Å. At a charge of +2, with one unpaired electron and 76% of the atoms' spin on one Mo, it has 4 N at 1.88 to 1.94 Å, where Al had 4 N at 1.89 Å. At a charge of +1, with two unpaired electrons and 78% of the atoms' spin on one Mo, it has 4 N at 1.96 to 2.05 Å, where Al had 4 N at 1.89 Å. At a charge of 0, with three unpaired electrons and 74% of the atoms' spin on one Mo, it has 4 N at 2.05 to 2.10 Å, where Al had 4 N at 1.89 Å. At a charge of −1, with four unpaired electrons and 71% of the atoms' spin on one Mo, it has 4 N at 2.11 to 2.18 Å, where Al had 4 N at 1.89 Å.", "The defect's own relaxation in DD-RSH-CAM gained 0.04 eV at +3, 0.02 eV at +2, 0.03 eV at +1, 0.02 eV at 0, 0.04 eV at −1, 0.05 eV at −2 and 0.03 eV at −3.", "At a charge of 0 the defect can capture a hole from the valence-band top, which frees 4.28 eV. The atoms then move, by 0.9 amu^½ Å in mass-weighted distance, and give 0.81 eV to phonons, so the emission peaks at 3.48 eV. Of that relaxation, 0.26 eV is the correction for the cell's size, mostly for the ions' polarisation beyond it. The motion and its forces are only those within the cell. By the forces that set off that motion, the phonons' mean energy is 89 meV, and so the Huang–Rhys factor is 9.0. That makes the band 0.63 eV wide at half its height in the cold, and 0.65 eV at 300 K. The two states' parabolas cross 3.8 eV up, which is the classical barrier to capture without light. Any error in DD-RSH-CAM's gap passes into these energies. Stiff modes rule the phonons' mean energy, so the Huang–Rhys factor is a lower bound. This isn't the light of a transition within Mo's own d or f shells, which wasn't calculated. This hybrid's light, as it's calculated here, wasn't checked against measurement.", "Where Mo has a partly filled d or f shell, its levels are less sure, since its starting structures and spins come from semilocal functionals, and a hybrid too can misplace such a shell."]}, "run_times": ["HSE06 single point, with a search for lower states, in our DFT code, 2 runs (64 atoms): 76 to 243 s each on 8 vCPUs (AMD EPYC, Intel Xeon).", "HSE06 relaxation, with a search for lower states, in our DFT code, 10 runs (64 atoms): 37 to 1,318 s each on 8 vCPUs (AMD EPYC, Intel Xeon).", "HSE06 band edges of the host in our DFT code, 2 runs (4 atoms): 5 to 7 s each on 16 vCPUs (AMD EPYC, Intel Xeon).", "HSE06 relaxation of the host's own cell in our DFT code (4 atoms): 16 s on 8 vCPUs (Intel Xeon).", "DD-RSH-CAM single point, with a search for lower states, in our DFT code, 2 runs (64 atoms): 127 to 353 s each on 8 vCPUs (AMD EPYC, Intel Xeon).", "DD-RSH-CAM relaxation, with a search for lower states, in our DFT code, 11 runs (64 atoms): 60 to 2,603 s each on 8 vCPUs (AMD EPYC, Intel Xeon).", "DD-RSH-CAM band edges of the host in our DFT code (4 atoms): 6 s on 16 vCPUs (AMD EPYC).", "DD-RSH-CAM relaxation of the host's own cell in our DFT code (4 atoms): 20 s on 8 vCPUs (Intel Xeon).", "HSE06 single point of a reference in our DFT code, 2 runs (1 atoms): 12 to 58 s each on 8 vCPUs (AMD EPYC, Intel Xeon).", "r²SCAN single point, with a search for lower states, in our DFT code, 7 runs (64 atoms): 25 to 103 s each on 8 vCPUs (AMD EPYC, Intel Xeon).", "r²SCAN single point of a reference in our DFT code, 2 runs (1 atoms): 3 to 13 s each on 8 vCPUs (AMD EPYC, Intel Xeon).", "G₀W₀ of the host in our DFT code (4 atoms): 4 s on 16 vCPUs (AMD EPYC).", "G₀W₀ of a doped supercell in our DFT code (64 atoms): 14 s on 16 vCPUs (AMD EPYC)."]}